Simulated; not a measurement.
{"formula": "Na2PbUCl8", "space_group": "P2/m", "property": "refractive index and optical absorption", "method": {"name": "r²SCAN+U by independent particles, moved to HSE06's gap, without excitons, local fields, phonons or spin–orbit coupling", "program": "dft", "known_error": "We have no test on magnets, and in our tests on 54 other crystals with direct gaps over 1.2 eV, it missed the refractive index measured below the gap by 3% on average."}, "notes": ["In a magnet one shift for all transitions is crude, and those within an ion's own shell, which colour many such crystals, are missing. With Pb and uranium, spin–orbit coupling could lower the edge by anything from almost nothing to about 1.2 eV, and no value from this spectrum is corrected for that. If p, d or f levels of Pb and uranium form a band edge, spin–orbit coupling mixes them, which can brighten a weak or forbidden transition, though not one that parity forbids, and can shrink the spread between polarisations. r²SCAN+U misplaces the f levels of uranium, so the transitions from or to them are unreliable.", "Spin–orbit coupling, which is left out, splits a partly filled f shell, and may change the gap and this spectrum markedly.", "The onsets share the error of HSE06's gap. We have no test on such magnets, and in our tests on four magnetic dioxides of actinides HSE06 missed the measured gap by 0.3 eV on average.", "Coordinates of k are in the reciprocal axes of the conventional cell.", "The remaining notes are on the crystal's structure and ground state.", "The ground state's moments on uranium are the spins alone, without the orbital moments that spin–orbit coupling brings. The real moments on uranium, and their order, may be quite different, or they may vanish.", "In our tests on UO₂, CeO₂ and CeF₃, the gap in r²SCAN+U was about 1 to 3 eV too narrow (against the measured gaps in Chen and Kaltsoyannis, J. Phys. Chem. C 126, 11426, 2022; Lukens et al., Chemical Science, 2023; and Itoh et al., Journal of Luminescence, 2009).", "r²SCAN+U can choose the wrong magnetic order, or give one to a crystal that really has none."], "caution": "Some of these results are doubtful; see the notes after them.", "values": {"refractive_index_at_long_wavelengths": 1.75, "electronic_permittivity": 3.06, "refractive_index_at_589_nm": 1.79, "refractive_index_at_589_nm_by_polarisation": {"at 39° from a": 1.73, "along b": 1.81, "at 41° from c": 1.82}, "birefringence_at_long_wavelengths": 0.079, "birefringence_at_589_nm": 0.088, "abbe_number": null, "onset_of_direct_absorption_at_1_per_μm_eV": 3.77, "onset_above_band_gap_eV": 1.16, "onset_of_direct_absorption_at_10_per_μm_eV": 5.31, "direct_absorption_at_589_nm_per_μm": 0, "efficiency_of_an_ideal_solar_cell_0.5_μm_thick_by_direct_absorption_percent": 1.2}, "structure": {"cell": {"a": 6.359, "b": 8.573, "c": 6.58, "beta": 92.25}, "sites": [["Na", "2i", 0, 0.2416, 0], ["Pb", "1g", 0.5, 0, 0.5], ["U", "1h", 0.5, 0.5, 0.5], ["Cl", "2m", 0.2227, 0, 0.1646], ["Cl", "2n", 0.2349, 0.5, 0.1795], ["Cl", "4o", 0.2766, 0.2759, 0.6623]], "relaxed_in": "r²SCAN+U (U = 1 eV on uranium)", "starting_structure": "a calculated one from the Alexandria database"}, "ground_state": {"method": "r²SCAN+U", "program": "dft", "energy_above_hull_meV_per_atom": 39, "magnetic_order": "ferromagnetic", "kind_of_order_is_decided_in_this_method": false}, "notes_on_the_results": {"notes": ["Every transition is moved up by 1.23 eV, which makes the least direct gap 2.61 eV, as in HSE06. That is also its band gap, to within 0.02 eV. The spectrum's run in the DFT code moved the transitions up by 1.43 eV, and our own script moved them from there to HSE06's direct gap, keeping their dipoles and finding the change in ε₁ by the Kramers–Kronig relation.", "The transition across r²SCAN+U's least direct gap, at the zone-boundary point k = (0, 0.5, 0.5), is forbidden or nearly so: its Kane energy 2|p|²/m is under 0.01 eV. The first transition at that point whose mean Kane energy is 1 eV or more lies 2.83 eV higher.", "Direct absorption that is under 1 per μm, but can still matter in a thick piece, begins at the least direct gap of 2.61 eV.", "Some polarisation reaches 1 per μm at 3.21 eV, but from 3.44 to 3.68 eV none does, and only at 4.76 eV do they all. The first polarisation lies along b and the last at 31° from a, 90° apart. In between, the strongest absorption falls back to 0.38 per μm, at 3.62 eV.", "Up to 10 eV, the mean ε₂, smoothed by 0.1 eV, has peaks of 0.31 at 4.3 eV, 3.2 at 6.6 eV and 5.4 at 7.8 eV.", "The mean index rises by 0.0289 from 656 to 486 nm, for an Abbe number of 27.2, which doesn't count, since the crystal absorbs at or near those wavelengths.", "The mean indices, the absorption, its onsets and the efficiency are from n and k averaged over the three principal polarisations, whose permittivities are the eigenvalues of the complex tensor. The electronic permittivity is the mean of those eigenvalues in the static limit, and so needn't be the mean index squared.", "Sunlight (AM1.5G) offers 5.0 mA/cm² above the band gap of 2.60 eV, of which a film 500 nm thick on a mirror, with no reflection at its front, absorbs 0.6. With only the radiative loss of a perfect absorber with that gap, a film's efficiency would be 1.2%.", "A weaker band lies below the main absorption, and the onset at 1 per μm may be either's.", "The HSE06 gap to which the spectrum is moved is itself unsure. Another state of the electrons lies only 0.8 meV per atom above the one that is taken, and has a gap of about 2.8 eV, so the shift hangs on a very small difference in energy.", "The remaining notes are on the crystal's structure and ground state.", "The magnetic order is undecided, since the lowest states are too close to rank with confidence."]}, "run_times": {"this_property": ["HSE06 single point with band energies, 2 runs (12 atoms, 24 k-points, bands at 8 k-points, spin-polarised): 7.8 to 9.2 min each on 16 vCPUs (Intel Xeon).", "PBEsol+U single point, 2 runs (12 atoms, 8 k-points, spin-polarised): 18 to 25 s each on 4 vCPUs (Intel Xeon).", "PBEsol+U search for the lowest filling of the orbitals (12 atoms, 8 k-points, spin-polarised, light settings): 2.4 min on 4 vCPUs (Intel Xeon).", "r²SCAN+U single point with independent-particle optics, 2 runs (12 atoms, 108 k-points, spin-polarised): 1.7 min (1 k-point for the optics, 32 empty bands) and 12 min (76 empty bands, k·p interpolation between the k-points) on 16 vCPUs (Intel Xeon).", "Together these used 8.3 vCPU-hours.", "Of these, the runs added for a hybrid functional (methods run: HSE06, PBEsol+U) used 4.7 vCPU-hours.", "Of these, the runs added for an absorption spectrum (methods run: r²SCAN+U) used 3.6 vCPU-hours.", "A calculation may also rest on runs that weren't added for it."]}}